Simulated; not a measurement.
{"material": "amorphous Sc₀.₅Si₀.₅O₁.₀₇N₀.₄₆ on 4H-SiC", "family": "amorphous insulators on GaN and silicon carbide", "design": {"channel": "4H-SiC", "host": "Sc", "guest": "Si", "share": 0.5, "nitrogen": 0.3}, "what": "one cell of amorphous Sc₀.₅Si₀.₅O₁.₀₇N₀.₄₆", "formula": "Sc23N21O49Si23", "method": "Quenched from the melt with the learned potential PET-MAD, which also gave the vibrations, and relaxed with its cell in r²SCAN (our DFT code). The gap with vibrations is from one snapshot, so its difference from the gap at rest is noisy. A gap is at Γ. It passes over one filled level for every 20 anions, and up to as many empty ones that are spread over fewer than ten atoms. The optical permittivity is from r²SCAN in VASP.", "check_against_measurements": {"summary": "Barriers for holes were compared with 18 photoemission values from three groups, mostly of simple oxides on GaN. A change of insulator within one group's values was 0.63 eV off, against 1.03 eV for predicting no change, but among the metal oxides alone it was hardly better than predicting no change. Barriers for electrons failed the same check (1.6 eV off, no better than no change), and oxynitrides, the interface's own dipole and the other properties are unchecked.", "properties": {"barrier for holes": {"bar": "missed, with an error in a change of 0.63 eV, where 0.5 was allowed and predicting no change gives 1.03", "least_change_taken_as_resolved": "0.65 eV"}}, "failed": {"barrier for electrons": "an error in a change of 1.63 eV, against a bar of 0.50 and 1.60 for predicting no change"}}, "known_limit": "Against 12 measured cases on GaN and SiC, ten of this method's conduction edges were within about 0.8 eV, as often high as low. MgO's was about 3 eV too low, and that of an oxide of Al and Ti 1.5 eV too high. So a change in the barrier for electrons between insulators was no better than predicting none.", "caveats": ["By our own rule, a cell is partly crystallised if its cations' strongest Bragg peak is over half a perfect crystal's. Glassy ones have 0.15 to 0.4 of it, and some lie between.", "The hybrid's gaps of these glasses can miss those of real films by about 2 eV either way. Silica's is 9.9 eV against a measured 8.9 (Afanas'ev and Stesmans, 2000), and MgO's barriers on GaN are 2.3 eV for holes and 0.1 for electrons, against a measured 1.2 and 2.8 (Supardan and colleagues, 2019)."], "quench_ps": 14.1, "partly_crystallised": false, "density_g_cm3": 3.042, "optical_permittivity_zz": 3.591, "gap_ev": {"r2scan": 3.747, "hse06": 4.818, "dielectric_dependent_pbe0": 5.853, "dielectric_dependent_pbe0_with_vibrations": 5.612}, "cations": {"Sc": {"anions_around": 5.87, "median_bond_angstrom": 2.167}, "Si": {"anions_around": 4.0, "median_bond_angstrom": 1.672}}, "largest_force_left_ev_angstrom": 0.027, "structure_from_learned_potential": {"lattice_angstrom": [[11.498, 0.0, 0.0], [0.0, 11.498, 0.0], [0.0, 0.0, 11.498]], "sites_fractional": [["N", 0.3112, 0.9061, 0.0735], ["O", 0.1536, 0.3902, 0.1465], ["O", 0.3838, 0.7554, 0.6051], ["N", 0.5857, 0.1576, 0.7379], ["Sc", 0.6646, 0.4968, 0.5267], ["Sc", 0.3162, 0.8996, 0.8524], ["Sc", 0.2191, 0.3038, 0.3033], ["Sc", 0.9234, 0.1637, 0.5796], ["N", 0.2183, 0.342, 0.9265], ["Si", 0.3539, 0.8927, 0.6021], ["O", 0.0494, 0.0718, 0.4834], ["Si", 0.2472, 0.0386, 0.0455], ["Si", 0.4632, 0.8976, 0.0749], ["O", 0.1509, 0.5731, 0.0302], ["Sc", 0.2067, 0.8066, 0.3709], ["Si", 0.9985, 0.8464, 0.9385], ["Sc", 0.3623, 0.4601, 0.6596], ["O", 0.405, 0.5228, 0.8214], ["O", 0.4928, 0.553, 0.5619], ["Sc", 0.7126, 0.9116, 0.1933], ["O", 0.548, 0.0143, 0.0996], ["Sc", 0.0126, 0.9823, 0.1836], ["O", 0.7264, 0.8105, 0.8289], ["Sc", 0.0754, 0.0733, 0.8612], ["O", 0.3051, 0.723, 0.8933], ["O", 0.5114, 0.716, 0.7944], ["Sc", 0.4206, 0.3663, 0.927], ["Si", 0.1478, 0.5469, 0.4688], ["O", 0.3544, 0.4677, 0.0592], ["O", 0.386, 0.7042, 0.3787], ["N", 0.7809, 0.6161, 0.4556], ["O", 0.9215, 0.96, 0.9025], ["O", 0.9308, 0.7328, 0.8808], ["Sc", 0.1947, 0.7503, 0.0385], ["O", 0.1889, 0.3937, 0.6814], ["O", 0.9473, 0.6089, 0.1975], ["N", 0.2569, 0.1586, 0.4064], ["O", 0.5854, 0.7667, 0.4691], ["O", 0.8449, 0.0128, 0.1461], ["Si", 0.9065, 0.735, 0.1509], ["Si", 0.7134, 0.7335, 0.5161], ["Si", 0.7351, 0.9711, 0.4771], ["O", 0.4812, 0.9065, 0.9294], ["Si", 0.6264, 0.2977, 0.0767], ["N", 0.6291, 0.437, 0.0184], ["O", 0.7855, 0.1093, 0.4788], ["O", 0.4366, 0.0431, 0.2977], ["N", 0.6636, 0.9617, 0.3496], ["Si", 0.2185, 0.4476, 0.028], ["O", 0.2778, 0.0604, 0.9049], ["Si", 0.3769, 0.0759, 0.4231], ["Sc", 0.8389, 0.1093, 0.0041], ["Si", 0.2241, 0.295, 0.7865], ["O", 0.7134, 0.0381, 0.9067], ["N", 0.5167, 0.8022, 0.1796], ["O", 0.2869, 0.1563, 0.1181], ["O", 0.4464, 0.9705, 0.6826], ["O", 0.6471, 0.3903, 0.7812], ["Si", 0.5414, 0.0691, 0.6306], ["Sc", 0.6298, 0.6043, 0.0851], ["O", 0.4811, 0.6489, 0.0119], ["Si", 0.7077, 0.4544, 0.8951], ["O", 0.0474, 0.5283, 0.5686], ["Sc", 0.0945, 0.2267, 0.0821], ["O", 0.3792, 0.3718, 0.2959], ["O", 0.1279, 0.8628, 0.8862], ["N", 0.8229, 0.2184, 0.7457], ["O", 0.0025, 0.308, 0.5518], ["Si", 0.7975, 0.7199, 0.9241], ["O", 0.1001, 0.65, 0.3796], ["N", 0.1005, 0.0472, 0.0445], ["N", 0.5819, 0.2838, 0.2212], ["Si", 0.3959, 0.6476, 0.5116], ["Sc", 0.0828, 0.9452, 0.5986], ["O", 0.5856, 0.3985, 0.4062], ["O", 0.6869, 0.3151, 0.5755], ["Sc", 0.5495, 0.0803, 0.9096], ["O", 0.987, 0.3959, 0.762], ["N", 0.0709, 0.173, 0.2554], ["O", 0.7493, 0.235, 0.0643], ["O", 0.3651, 0.3056, 0.7575], ["Sc", 0.9242, 0.7287, 0.4209], ["Sc", 0.1066, 0.5561, 0.2192], ["Si", 0.6474, 0.7004, 0.7771], ["Sc", 0.5041, 0.8714, 0.3555], ["Sc", 0.4083, 0.6548, 0.2025], ["Sc", 0.7916, 0.9913, 0.7645], ["N", 0.9774, 0.2135, 0.9347], ["N", 0.7103, 0.6054, 0.877], ["N", 0.4957, 0.129, 0.5033], ["Si", 0.1298, 0.0936, 0.365], ["Sc", 0.6348, 0.2207, 0.4242], ["O", 0.0758, 0.82, 0.4918], ["N", 0.5135, 0.2307, 0.0008], ["Si", 0.4231, 0.6487, 0.8833], ["N", 0.7786, 0.7323, 0.0698], ["N", 0.8122, 0.8479, 0.5146], ["O", 0.238, 0.9133, 0.6829], ["O", 0.6597, 0.9832, 0.6075], ["N", 0.3413, 0.9327, 0.4634], ["Sc", 0.4575, 0.1563, 0.1658], ["Si", 0.6848, 0.2652, 0.7119], ["O", 0.1505, 0.1829, 0.7495], ["O", 0.6846, 0.6706, 0.6474], ["O", 0.2343, 0.6957, 0.2041], ["Si", 0.05, 0.4045, 0.6381], ["O", 0.5376, 0.5341, 0.2271], ["O", 0.1424, 0.4451, 0.3691], ["Si", 0.9095, 0.3027, 0.8386], ["Si", 0.5154, 0.402, 0.2823], ["O", 0.1411, 0.9566, 0.3085], ["O", 0.9572, 0.0215, 0.6923], ["O", 0.8356, 0.4028, 0.909], ["O", 0.8772, 0.8141, 0.2673], ["N", 0.0176, 0.8103, 0.0819], ["N", 0.2769, 0.5628, 0.5325]]}, "structure_after_r2scan": {"lattice_angstrom": [[11.563, -0.14, -0.229], [-0.14, 11.254, 0.055], [-0.229, 0.055, 11.577]], "sites_fractional": [["N", 0.3069, 0.9087, 0.0741], ["O", 0.1587, 0.3902, 0.146], ["O", 0.3775, 0.744, 0.5969], ["N", 0.6003, 0.146, 0.7406], ["Sc", 0.6621, 0.4913, 0.5316], ["Sc", 0.3063, 0.9062, 0.852], ["Sc", 0.2235, 0.2978, 0.3031], ["Sc", 0.9364, 0.1601, 0.5864], ["N", 0.2222, 0.3462, 0.9289], ["Si", 0.3563, 0.8851, 0.5996], ["O", 0.0561, 0.0631, 0.493], ["Si", 0.2386, 0.0396, 0.0473], ["Si", 0.4569, 0.9026, 0.0768], ["O", 0.1376, 0.5718, 0.0236], ["Sc", 0.2076, 0.8012, 0.3744], ["Si", 0.994, 0.8498, 0.9385], ["Sc", 0.3636, 0.4542, 0.6603], ["O", 0.4061, 0.5267, 0.8196], ["O", 0.4927, 0.5462, 0.5633], ["Sc", 0.6958, 0.9327, 0.1868], ["O", 0.5456, 0.0212, 0.1055], ["Sc", 0.0098, 0.974, 0.1917], ["O", 0.7214, 0.8202, 0.825], ["Sc", 0.0679, 0.0786, 0.8629], ["O", 0.3046, 0.726, 0.8922], ["O", 0.5084, 0.7258, 0.7877], ["Sc", 0.4157, 0.3759, 0.9334], ["Si", 0.146, 0.5383, 0.4608], ["O", 0.3486, 0.489, 0.0627], ["O", 0.3886, 0.6943, 0.3725], ["N", 0.7785, 0.6097, 0.4598], ["O", 0.9171, 0.9658, 0.9059], ["O", 0.9216, 0.7358, 0.8808], ["Sc", 0.1899, 0.7483, 0.035], ["O", 0.1883, 0.4046, 0.6914], ["O", 0.9382, 0.5977, 0.1851], ["N", 0.2601, 0.1576, 0.4154], ["O", 0.5899, 0.7684, 0.4652], ["O", 0.8447, 0.0151, 0.1532], ["Si", 0.9069, 0.7326, 0.1493], ["Si", 0.717, 0.7317, 0.5141], ["Si", 0.7419, 0.9707, 0.4761], ["O", 0.4715, 0.9168, 0.9323], ["Si", 0.6288, 0.2994, 0.0746], ["N", 0.6314, 0.4406, 0.0144], ["O", 0.7967, 0.1101, 0.4829], ["O", 0.4357, 0.0513, 0.2997], ["N", 0.6631, 0.9739, 0.3495], ["Si", 0.2149, 0.4528, 0.0277], ["O", 0.2604, 0.0658, 0.907], ["Si", 0.3803, 0.0761, 0.4254], ["Sc", 0.8449, 0.1102, 0.0086], ["Si", 0.2213, 0.2976, 0.7912], ["O", 0.7132, 0.032, 0.9204], ["N", 0.5123, 0.8039, 0.1792], ["O", 0.2802, 0.1598, 0.1198], ["O", 0.4545, 0.9613, 0.6785], ["O", 0.6508, 0.3892, 0.7767], ["Si", 0.5497, 0.0611, 0.6296], ["Sc", 0.6318, 0.6086, 0.0861], ["O", 0.4887, 0.656, 0.0052], ["Si", 0.7076, 0.4583, 0.8929], ["O", 0.0504, 0.5342, 0.5628], ["Sc", 0.0948, 0.2244, 0.0895], ["O", 0.3936, 0.3397, 0.2705], ["O", 0.1194, 0.8652, 0.8806], ["N", 0.8281, 0.2179, 0.7523], ["O", 0.0075, 0.3116, 0.556], ["Si", 0.7901, 0.7286, 0.9234], ["O", 0.0992, 0.6446, 0.3713], ["N", 0.0925, 0.0435, 0.0491], ["N", 0.603, 0.2844, 0.2202], ["Si", 0.3956, 0.637, 0.5043], ["Sc", 0.0771, 0.9298, 0.6096], ["O", 0.5811, 0.3911, 0.4087], ["O", 0.692, 0.3091, 0.576], ["Sc", 0.5554, 0.0853, 0.9169], ["O", 0.9838, 0.4089, 0.7607], ["N", 0.0738, 0.1697, 0.2628], ["O", 0.7442, 0.2336, 0.0479], ["O", 0.3614, 0.3018, 0.7652], ["Sc", 0.9277, 0.7212, 0.4257], ["Sc", 0.0987, 0.5525, 0.2124], ["Si", 0.6428, 0.7066, 0.771], ["Sc", 0.5031, 0.8716, 0.355], ["Sc", 0.4049, 0.647, 0.193], ["Sc", 0.7829, 0.009, 0.7691], ["N", 0.9812, 0.2235, 0.94], ["N", 0.7042, 0.6107, 0.8729], ["N", 0.5018, 0.1279, 0.5059], ["Si", 0.1314, 0.0894, 0.3755], ["Sc", 0.642, 0.2107, 0.4212], ["O", 0.0829, 0.8082, 0.4981], ["N", 0.506, 0.2362, 0.0051], ["Si", 0.4241, 0.657, 0.8787], ["N", 0.7761, 0.7414, 0.0688], ["N", 0.8189, 0.8461, 0.509], ["O", 0.2437, 0.9086, 0.6783], ["O", 0.6677, 0.9798, 0.6044], ["N", 0.347, 0.9277, 0.4608], ["Sc", 0.4506, 0.1719, 0.1711], ["Si", 0.6919, 0.2636, 0.712], ["O", 0.1381, 0.1897, 0.7478], ["O", 0.6834, 0.6739, 0.6456], ["O", 0.2325, 0.6905, 0.1987], ["Si", 0.051, 0.4131, 0.6424], ["O", 0.5389, 0.5309, 0.2244], ["O", 0.1363, 0.4355, 0.3624], ["Si", 0.9121, 0.313, 0.8425], ["Si", 0.5262, 0.395, 0.2778], ["O", 0.1412, 0.952, 0.3172], ["O", 0.9568, 0.0166, 0.6985], ["O", 0.8372, 0.4126, 0.9081], ["O", 0.9025, 0.809, 0.2696], ["N", 0.0177, 0.8079, 0.0796], ["N", 0.2791, 0.5454, 0.5208]]}, "run_times": ["r²SCAN and HSE06 on the channel's crystal in our DFT code (8 atoms): 8 s on 16 vCPUs (Intel Xeon).", "melt, quench and vibrations of the glass with PET-MAD, 6 runs (116 atoms): 2,148 to 4,333 s each on 4 vCPUs (AMD EPYC).", "r²SCAN relaxation of the glass in our DFT code, 6 runs (116 atoms): 137 to 401 s each on 16 vCPUs (AMD EPYC, Intel Xeon).", "levels of the glass in our DFT code, once with HSE06 and twice with dielectric-dependent PBE0, 6 runs (116 atoms): 233 to 393 s each on 16 vCPUs (AMD EPYC, Intel Xeon).", "melt and quench of the insulator on the channel with PET-MAD, 10 runs (289 atoms): 1,191 to 6,418 s each on 16 vCPUs (AMD EPYC, Intel Xeon).", "r²SCAN relaxation of the stack in our DFT code, 10 runs (385 atoms): 207 to 431 s each on 16 vCPUs (Intel Xeon)."]}